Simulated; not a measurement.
{"formula": "RhIrO4", "space_group": "Cmmm", "property": "Bader charges", "method": {"name": "r²SCAN, with Bader's analysis of the density", "program": "our DFT code", "known_error": "In our tests on over 100 crystals, our DFT code's and VASP's mean charges of an element differed by 0.01 e in the median, and by about 0.3 e at most, in perchlorates, where our DFT code's match a calculation with all the electrons."}, "notes": ["A Bader charge is not an oxidation state: in a salt it's usually smaller, and in an alloy it also counts how the atoms share the space.", "Our own script averages the atoms' charges, and gives any maximum of the density on a bond between two like atoms of a non-metal or metalloid to those atoms.", "Electrons between the atoms, as in an electride, count as an atom's unless the density has a maximum there.", "The values leave out spin–orbit coupling.", "The remaining notes are on the crystal's structure and ground state.", "Without a U, r²SCAN can turn an insulating oxide or halide with moments into a metal.", "r²SCAN can give a metal moments that are too large, or that the real one lacks, and can choose the wrong order."], "values": {"mean_charges_e": {"Rh": 1.61, "Ir": 1.98, "O": -0.9}, "mean_basin_volumes_Å3": {"Rh": 11.1, "Ir": 11.6, "O": 10.1}}, "structure": {"cell": {"a": 6.321, "b": 6.378, "c": 3.128}, "sites": [["Rh", "2a", 0, 0, 0], ["Ir", "2c", 0.5, 0, 0.5], ["O", "4h", 0.1957, 0, 0.5], ["O", "4i", 0, 0.31, 0]], "relaxed_in": "r²SCAN", "starting_structure": "a calculated one from the Open Quantum Materials Database"}, "ground_state": {"method": "r²SCAN", "program": "our DFT code", "energy_above_hull_meV_per_atom": 0, "magnetic_order": "antiferromagnetic"}, "notes_on_the_results": {"notes": ["The remaining notes are on the crystal's structure and ground state.", "Spin–orbit coupling takes the ground state's largest spin moment from 0.19 to 0.13 μB."]}, "run_times": {"this_property": ["Our DFT code, r²SCAN single point with Bader charges (12 atoms, 720 k-points, spin-polarised): 16 s on 16 vCPUs (AMD EPYC)."]}}